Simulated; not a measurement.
{"step": "HCO* → CO* + H*", "face": "Rh(111)", "about": "Part of a network of reactions for the thermal atomic layer deposition of Rh on itself. The slab was cut from the crystal at rev-vdW-DF2's lattice (a = 3.811 Å), and is 6.6 Å thick, with its lowest 50% of atoms held. In rev-vdW-DF2's tests of this slab with Cl, CO and an adatom, a finer k-mesh than the energies' moved an energy of adsorption by up to 0.01 eV (0.6%), a wider cell (where the site was the same) by 0.04 eV (2.1%), and more held layers by 0.06 eV (3.0%), where the percentages are of those energies' mean size. The clean slab has no moment in rev-vdW-DF2, but r²SCAN+rVV10 has a magnetic state that is 3 meV an atom lower, which isn't used.", "method": "Plane-wave PAW DFT in our DFT code. rev-vdW-DF2 made the structures and vibrations, from starts that learned potentials proposed, and r²SCAN+rVV10, optB88-vdW and RPBE are single points on those structures. optB88-vdW is close kin to rev-vdW-DF2, so their agreement shows little, and RPBE has no dispersion, so it binds large fragments too weakly. A star marks what is adsorbed. Each fragment is alone in its cell on a clean face, where a film that grows is crowded and rough. Energies are electronic, with no zero-point energy unless they say so. The slab is Rh64, with its lowest 32 atoms held, in a cell of 1.01 nm² by 22.5 Å, with a dipole correction. Its k-mesh is 2×2 shifted for structures and 3×3 shifted for energies, which are extrapolated from a Gaussian smearing of 0.2 eV. Each energy had a search for lower electronic states. rev-vdW-DF2's also tested for a magnet, and the other methods have spin only where it found one. Wavenumbers are with the slab held still, so by the reduced mass the stretch of a bond to one of its atoms is too low, by up to about half where that atom is much the lighter. Reactants and products are each at their lowest found, and apart, from runs that aren't among those timed here. Atoms count as bonded within 1.22 times the sum of their covalent radii plus 0.1 Å, and hollows of different stacking aren't told apart.", "search": "The learned potential PET-MAD began 18 scans and 40 guesses with the bonds half made, and refined the lowest, which it also tried at 24 other places. Another learned potential climbed from 32 copies of the lowest tops. DFT tried 3 of the lowest paths, and a lower one may exist. Moves between sites and conformers are taken to be faster than the step. One calculator jumped between all these structures, which is the likely cause of any warning on its trajectory's energy.", "known_errors": ["Against 15 barriers of small molecules on Ru, Rh, Ir and NiAl, derived from measurements (three are those of functionals that match molecular beams, one of them RPBE), the mean absolute error was 0.41 eV (46% of the mean size) in rev-vdW-DF2, 0.50 (55%) in r²SCAN+rVV10, 0.35 (39%) in optB88-vdW and 0.16 (18%) in RPBE. On average rev-vdW-DF2 put the 7 from the gas 0.56 eV (77%) too low, the 5 splittings on the surface 0.29 eV (31%) too low and the 3 recombinations 0.28 eV (22%) too high. In rev-vdW-DF2, 29 differences between them of over 0.2 eV (0.87 on average) were 58% off, and 86% had the right sign. So rev-vdW-DF2 missed our pass mark (0.2 eV and 25%, with differences under 50% off and 85% right in sign). RPBE met it. Trends between faces are barely tested. No measured case had a halogen, a precursor or a large ligand, or was on Mo or a silicide.", "A random 162 steps were searched again on PET-MAD alone, about three times as hard and from another seed. In rev-vdW-DF2 its top was over 0.1 eV lower (about 14% of a typical barrier) in 24, and that much higher in 11. Only 10 of the lower ones were converged saddles that lead to the products, and those were at most 0.5 eV lower.", "As a test of the program alone, VASP made r²SCAN+rVV10 single points on the same structures for 1099 steps of smaller fragments without spin. Its barriers differed from our DFT code's by a mean 0.004 eV (0.6% of their mean size), and by at most 0.03."], "outcome": "The top is a saddle that was converged on DFT's forces, with a negative curvature along its mode. DFT relaxations from its two sides gave the structures before and after it. Those could stop at 0.05 eV/Å, so either may be a shelf and no true minimum.", "top_above_the_reactants_eV": {"rev-vdW-DF2": 0.34, "r²SCAN+rVV10": 0.31, "optB88-vdW": 0.39, "RPBE": 0.35, "range": "0.08 eV, 23% of their mean size (0.08 eV without RPBE)"}, "reaction_energy_eV": {"rev-vdW-DF2": -1.08, "r²SCAN+rVV10": -1.15, "optB88-vdW": -1.01, "RPBE": -1.15, "range": "0.14 eV, 13% of their mean size (0.14 eV without RPBE)", "signs": "agree"}, "rates": {"about": "By transition-state theory, at kT/h over the highest in free energy of the top and the two sides, with no tunnelling, diffusion or count of equivalent paths. Where two fragments meet, a constant is per site, and is to be multiplied by both coverages. The adsorbate's atoms vibrate harmonically on a rigid slab, with imaginary modes and those under 50 cm⁻¹ raised to that, which understates the entropy of what is loosely bound.", "°C": [200, 300, 400], "forward": {"rev-vdW-DF2_zero_point_change_to_the_top_eV": -0.09, "rev-vdW-DF2_prefactor_over_the_top_at_300_°C_per_s": "1.3e+13", "log10_rate_constant_per_s": {"rev-vdW-DF2": [10.3, 10.8, 11.2], "r²SCAN+rVV10": [10.7, 11.2, 11.5], "optB88-vdW": [9.8, 10.4, 10.9], "RPBE": [10.2, 10.8, 11.2], "range": [0.9, 0.8, 0.6], "range_without_RPBE": [0.9, 0.8, 0.6]}}, "backward": {"rev-vdW-DF2_zero_point_change_to_the_top_eV": 0.03, "rev-vdW-DF2_prefactor_over_the_top_at_300_°C_per_s": "6.1e+12", "log10_rate_constant_per_s": {"rev-vdW-DF2": [-2.7, 0.1, 2.0], "r²SCAN+rVV10": [-3.0, -0.2, 1.7], "optB88-vdW": [-2.5, 0.2, 2.1], "RPBE": [-3.5, -0.7, 1.4], "range": [1.0, 0.9, 0.7], "range_without_RPBE": [0.5, 0.4, 0.4]}}}, "in_rev-vdW-DF2": {"apart": {"HCO*": "C to 2 Rh; O to 1 Rh", "CO*": "C to 3 Rh", "H*": "H to 3 Rh"}, "along_the_path": {"before": {"eV_against_the_top_on_the_structures_mesh": -0.33, "parting_C1–H2_Å": 1.11, "bonded": "C to 2 Rh; O to 1 Rh"}, "top": {"eV_against_the_top_on_the_structures_mesh": 0.0, "parting_C1–H2_Å": 1.19, "bonded": "C to 3 Rh; H to 1 Rh; O to 1 Rh"}, "after": {"eV_against_the_top_on_the_structures_mesh": -1.47, "parting_C1–H2_Å": 3.21, "bonded": "C to 3 Rh; H to 3 Rh"}}, "at_the_top": {"bonds_to_the_slab_Å": {"C1–Rh(s)": [2.01, 2.13, 2.29], "H2–Rh(s)": [1.97], "O3–Rh(s)": [2.22]}, "own_bonds_Å": {"C1–H2": 1.19, "C1–O3": 1.26}, "bader_charge_e": -0.38, "bader_charges_e": {"C1": 0.56, "H2": 0.07, "O3": -1.0}, "work_function_eV": {"clean": 5.43, "with_it": 5.47}, "d_band_centre_of_the_bonded_atoms_when_clean_eV": -1.77, "largest_move_of_a_slab_atom_Å": 0.11, "wavenumbers_cm-1": "391i 133 174 288 374 509 1028 1388 2131", "structure_Å": "C1 0.00 0.00 1.50; H2 -0.76 -0.82 1.91; O3 0.10 1.07 2.14; Rh(s) -1.45 -0.64 0.08; Rh(s) 1.31 -0.65 0.11; Rh(s) -0.06 1.77 0.05"}}, "run_times": ["a search for a fragment's poses with the learned potential PET-MAD (67 atoms): 134 s on 16 vCPUs (AMD EPYC).", "a search for a step's saddles with the learned potential PET-MAD (67 atoms): 608 s on 16 vCPUs (AMD EPYC).", "rev-vdW-DF2 search for a saddle and its ends in our DFT code, with the learned potential PET-MAD choosing the steps, 2 runs (67 atoms): 291 to 390 s each on 16 vCPUs (AMD EPYC).", "rev-vdW-DF2 relaxation of a slab in our DFT code (64 atoms): 27 s on 16 vCPUs (AMD EPYC).", "rev-vdW-DF2 single point on a slab in our DFT code, with a search for lower electronic states, 3 runs (64 to 67 atoms): 21 to 254 s each on 16 vCPUs (AMD EPYC).", "r²SCAN+rVV10 single point on a slab in our DFT code, with a search for lower electronic states, 2 runs (64 to 67 atoms): 103 to 128 s each on 16 vCPUs (AMD EPYC).", "optB88-vdW single point on a slab in our DFT code, with a search for lower electronic states, 2 runs (64 to 67 atoms): 43 s each on 16 vCPUs (AMD EPYC).", "RPBE single point on a slab in our DFT code, with a search for lower electronic states, 2 runs (64 to 67 atoms): 26 to 32 s each on 16 vCPUs (AMD EPYC).", "searches for saddles and their ends with a learned potential, and not DFT (67 atoms): 15 s on one shared H100.", "rev-vdW-DF2 force constants of an adsorbate by finite differences in our DFT code (67 atoms): 190 s on 16 vCPUs (AMD EPYC)."]}